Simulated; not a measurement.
{"formula": "TiFeIrGe", "space_group": "F-43m", "property": "magnetocrystalline anisotropy and orbital moments", "method": {"name": "r²SCAN with spin–orbit coupling, in the projected form, by second variation, summed by tetrahedra", "program": "dft", "known_error": "On 20 ferromagnetic metals in our tests, given their measured structures and orders, it had the measured easy direction for 16 and the anisotropy constant within a factor of two for 10, but another order can reverse its sign. r²SCAN has no unique form for spins that can tilt. On 60 random magnets with small cells, in the DFT code but with smearing, older PAW data and coarser k-meshes, the spin–orbit part in its multicollinear form, which we trust less, differed from the projected form's by a median of 21%, and had the other sign for 6. In the projected form, second variation came within 10% of self-consistent runs for 56 of the 58 of those that had both."}, "notes": ["With so heavy an element, second variation can be a third off a self-consistent result.", "The anisotropy is for 0 K, and includes the dipolar energy. We haven't tested the orbital moments against measurements.", "The remaining notes are on the crystal's structure and ground state.", "r²SCAN puts the magnetic metals Cr, Fe and Co too low in energy beside many of their compounds, so one that has been made can seem unstable, most of all where that element is among its competing phases.", "r²SCAN can give a metal moments that are too large, or that the real one lacks, and can choose the wrong order."], "caution": "The crystal's structure or ground state is in some doubt; see the notes after the results.", "structure": {"cell": {"a": 6.017}, "sites": [["Ti", "4a", 0, 0, 0], ["Fe", "4c", 0.25, 0.25, 0.25], ["Ir", "4d", 0.75, 0.75, 0.75], ["Ge", "4b", 0.5, 0.5, 0.5]], "relaxed_in": "r²SCAN", "starting_structure": "a calculated one from the Open Quantum Materials Database"}, "values": {"anisotropy_constant_MJ_per_m3": -2.54, "anisotropy_energy_meV_per_magnetic_atom": -0.86, "easy_plane_at_right_angles_to": "c", "direction_is_clear_of_the_k_point_error": true, "orbital_moments_μB": {"spins along c": {"Fe": 0.024, "Ir": 0.02}, "spins along a": {"Fe": 0.02, "Ir": 0.004}}}, "ground_state": {"method": "r²SCAN", "program": "dft", "energy_above_hull_meV_per_atom": 75, "magnetic_order": "antiferromagnetic"}, "notes_on_the_results": {"notes": ["In the calculated order, spins are opposed in 2/3 of the Fe–Fe pairs at 4.25 Å and in none at 6.02 Å. The real crystal's pattern can be another.", "Spin–orbit coupling is added to the collinear state by second variation. In r²SCAN the spin moments within atomic spheres are Fe ±2.06, Ir ±0.08 μB.", "The spins lie in the plane at right angles to c. Along c they cost 0.86 meV per magnetic atom more, so K = −2.54 MJ/m³, to within about 0.04 from the k-points and how they are summed. The order has less symmetry than the crystal, and this is for the domain whose spins are reversed by the shortest step along [011] and kept by that along [110].", "In meV per magnetic atom, the energy along a less that along c is made of −0.85 from spin–orbit coupling in second variation with smearing, +0.00 from removing the smearing and −0.01 from the dipolar fields between the atoms (without a sample's shape). Half the change in each element's spin–orbit energy is Ti +0.01, Fe +0.11, Ir −0.87, Ge +0.02. That splits what two elements cause together equally between them, and would add up to the first part if second order were exact.", "Orbital moments are means over a site's atoms, projected on orthogonalised (Löwdin) atomic orbitals, in second variation, and positive where parallel to the atom's spin.", "The dipolar part is summed over the spin density of the run without spin–orbit coupling. It leaves out each atom's field on itself, taking an atom to be all the points that lie nearest to it.", "In its projected form, r²SCAN sees the spin density only along the direction that is being tested, so a tilt of the spins away from that direction has no exchange field.", "The finest k-mesh has 3,456 points. The directions' energies are summed on it by tetrahedra, which have no smearing but converge more slowly with the k-mesh. The density, the spin and orbital moments and the elements' shares have a Gaussian smearing of 0.1 eV. The PAW data and the cutoff, of 627 eV, are the defaults of the DFT code.", "The remaining notes are on the crystal's structure and ground state.", "In its magnetic order, a distortion strains the crystal by up to 1.1%, which is averaged out in the structure that is given."]}, "run_times": {"this_property": ["r²SCAN single point (8 atoms, 432 k-points, spin-polarised): 27 s on 4 vCPUs (Intel Xeon).", "NumPy and SciPy, dipolar sum over the spin density: 3 s on 4 vCPUs (Intel Xeon).", "r²SCAN single point with force-theorem magnetic anisotropy, continued from the converged state (8 atoms, 432 k-points, 3,456-point k-mesh for the non-self-consistent bands, spin-polarised): 3.7 min on 4 vCPUs (Intel Xeon).", "Together these used 17 vCPU-minutes."]}}